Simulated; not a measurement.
{"formula": "BaTaSe3", "space_group": "P6_3/mmc", "property": "phonon-limited electrical resistivity", "method": {"name": "An attempt at harmonic phonons and their coupling to the electrons by linear response in PBEsol, with spin–orbit coupling", "program": "dft", "known_error": "In our tests on 16 heavy metals it gave 0.6 to 1.3 times the measured resistivities, and typically 0.85 times."}, "notes": ["The second relaxation and the linear response have no dispersion forces.", "The second relaxation has no spin–orbit coupling.", "It's in PBEsol since the DFT code's linear response in r²SCAN doesn't take spin–orbit coupling."], "structure": {"cell": {"a": 7.178, "c": 5.85}, "sites": [["Ba", "2c", "1/3", "2/3", 0.25], ["Ta", "2a", 0, 0, 0], ["Se", "6h", 0.8265, 0.653, 0.25]], "relaxed_in": "r²SCAN+rVV10", "starting_structure": "a calculated one from the Materials Project"}, "values": {"resistivity_300K_microohm_cm": null}, "ground_state": {"method": "r²SCAN+rVV10", "program": "dft", "energy_above_hull_meV_per_atom": 0, "magnetic_order": "none"}, "notes_on_the_results": {"notes": ["No value is given. In PBEsol it has an imaginary harmonic phonon, of 2.5i meV at Γ. The crystal may distort, or be held by its atoms' own motion, or the functional may be wrong. A mode this small can also come from too few k-points. In that phonon, Se has 100% of the atoms' mean square displacement. That displacement is 100% in the plane of a and b. Of the mean square motion between Se and its nearest neighbours (Ta), nearly all is across the bonds. The run stops at the first phonon past about 2.5i meV, so any that it hadn't reached may be more strongly imaginary. For the linear response, the crystal was first relaxed again in PBEsol, where its volume is 3.3% smaller."]}, "run_times": {"this_property": ["PBEsol single point, 2 runs (10 atoms): 13 s (4×4×4 k-mesh) and 13 s (441 k-points) on 4 vCPUs (AMD EPYC).", "PBEsol relaxation (10 atoms, 189 k-points, 6 steps): 18 s on 4 vCPUs (AMD EPYC).", "PBEsol+SOC DFPT electron–phonon coupling with its ground state, Boltzmann resistivity and Eliashberg equations, stopped early after an imaginary phonon (10 atoms, 6×6×6 k-mesh, 2×2×2 q-mesh): 6.3 min on 60 vCPUs (AMD EPYC).", "Together these used 6.4 vCPU-hours."]}}